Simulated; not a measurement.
{"formula": "Be2SnGeP4", "space_group": "I-4", "property": "point defect", "of": {"defect": "Al on Ge's site"}, "method": {"name": "HSE06 supercell at one k-point, with the atoms held where r²SCAN left them after a search in PBEsol, and corrected for its size", "program": "VASP 6.6.1, with our DFT code for the band gap and the permittivities, and pydefect 0.10.1 for the correction"}, "notes": ["Charges from +1 to −1 were calculated, in a supercell of 48 atoms whose images lie 9.9 Å apart. There, at one mean-value k-point, away from Γ, VASP relaxed eight defect structures with PBEsol, and then, with r²SCAN, the best at each charge that the defect held. A relaxation stops, often at its first step in the second functional, once it is predicted to gain under 4 meV more in the first or 8 meV in the second, and that gain is counted. One that runs out of steps may have up to 50 meV left. The size correction (after Kumagai and Oba) uses a static permittivity of 11.3 to 11.4 by axis.", "Only the nearest neighbours are listed, so longer bonds may be left out.", "A shallow level's depth isn't the hybrid's own, since the model takes its mass and permittivity from the study in r²SCAN.", "The remaining notes are on the crystal's structure and ground state.", "The gap in r²SCAN is typically 20 to 30% too narrow, by our tests."], "values": {"host_band_gap_eV": 1.63, "stable_charges": [0, -1], "transition_levels": [{"charges": "0/-1", "above_valence_band_eV": 0.04, "below_conduction_band_eV": 1.59, "kind": "shallow acceptor"}]}, "structure": {"cell": {"a": 5.298, "c": 10.646}, "sites": [["Be", "2a", 0, 0, 0], ["Be", "2c", 0, 0.5, 0.25], ["Sn", "2b", 0, 0, 0.5], ["Ge", "2d", 0, 0.5, 0.75], ["P", "8g", 0.2121, 0.235, 0.1302]], "relaxed_in": "r²SCAN", "starting_structure": "a calculated one from the Open Quantum Materials Database"}, "ground_state": {"method": "r²SCAN", "program": "our DFT code", "energy_above_hull_meV_per_atom": 15, "magnetic_order": "none"}, "notes_on_the_results": {"notes": ["VASP then ran HSE06 on two of the defect's structures and on the perfect cell, with the atoms held. Those are the states that were stable in r²SCAN or might become so, and the hybrid hasn't tested any other charge. The valence-band top is the perfect cell's highest level, moved by r²SCAN's step from its k-point to the true top, and the gap of 1.6 eV is HSE06's by our DFT code. These values leave out spin–orbit coupling, which narrows the ground state's gap by 0.03 eV.", "As the Fermi level rises through the gap, the defect's charge goes from 0 to −1. (0/−1) is shallow: no deeper state of its hole was found, and a hydrogen-like model with a calculated band mass of 0.39 free-electron masses binds it by roughly 0.041 eV. No positive state was found to be stable in the gap.", "Counting from the valence-band top, the study from r²SCAN's energies, in the same gap, has (0/−1) shallow, about 0.041 eV from the valence-band top by a hydrogen-like model.", "At a charge of −1, it has 4 P at 2.36 Å, where Ge had 4 P at 2.35 Å."], "on_the_method": {"known_error": "Only two deep acceptors' levels were checked, which were 0.06 and 0.13 eV deeper than measured."}}, "run_times": {"this_property": ["Our DFT code, r²SCAN single point (8 atoms, 75 k-points): 8 s on 4 vCPUs (Intel Xeon Platinum 8259CL).", "Our DFT code, HSE06 single point with band energies, 2 runs (8 atoms, 5×5×5 k-mesh): 53 s (bands at 1 k-point) and 65 s (bands at 3 k-points) on 16 vCPUs (Intel Xeon).", "Our DFT code, r²SCAN single point with band energies (8 atoms, 128 k-points, bands at 4 k-points): 6 s on 4 vCPUs (AMD EPYC).", "Our DFT code, r²SCAN DFPT Γ-point phonons, permittivity and Born charges with their ground state (8 atoms, 144 k-points, further k-points of its own for the field's response): 26 s on 16 vCPUs (AMD EPYC).", "pydefect, finite-size charge corrections, 8 runs: 2 to 3 s each on 4 vCPUs (AMD EPYC), summing to 17 s.", "Its runs, timed or not, include those on the perfect crystal, and the semilocal search for the defect's structures."]}}